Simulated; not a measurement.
{"formula": "YSc3Mg4", "space_group": "P4/mmm", "property": "optical response and colour of a metal", "method": {"name": "r²SCAN", "program": "dft", "known_error": "In our tests on 21 metals, its reflectance near 633 nm missed the measured one by 4 percentage points in the median, but by 19 to 28 in copper, TiN and AuAl₂, and in an earlier test by 38 in VN."}, "notes": ["The spectrum is that of independent particles, without local fields or spin–orbit coupling. The free electrons' damping isn't calculated, but taken as 0.1 eV. The transitions between bands are smeared by 0.1 eV, and their lifetimes, which would smooth peaks and dips, are left out.", "A reflectance is a flat surface's at normal incidence, and the colour is that of its mirror reflection in daylight. They and ε are means over polarisations. The film is free-standing and has that mean ε, and the sunlight is AM1.5G. The sphere is far smaller than the wavelength, and a value for a range is a mean over photon energy.", "These are the figures of the magnetic order that is given, and can change much with that order. The plasma energy and colour can be far off if the moments are false.", "The lowest plasmon is taken as the first energy at which ε₁ rises through zero with an ε₂ under 2, or under 5 if that zero is sharp. The strongest peak of energy loss can lie far higher. Over 8 eV ε₁ often grazes zero, so the plasmon can be many eV wide, and another zero could have counted. Its energy hasn't been tested against measurement."], "caution": "The crystal's structure or ground state is in some doubt; see the notes after the results.", "values": {"unscreened_plasma_energy_of_free_electrons_eV": 3.62, "polarisation_of_plasmon_and_onset": "none, as they are those of the mean ε", "lowest_plasmon_eV": 11.76, "interband_onset_eV": null, "reflectance_percent": {"450 nm": 53, "550 nm": 57, "633 nm": 56, "650 nm": 56}, "permittivity_at_633_nm": {"ε1": -3.5, "ε2": 17}, "interband_ε2": {"0.5 eV": 36, "0.75 eV": 22, "1 eV": 16, "1.25 eV": 19, "1.5 eV": 21, "2 eV": 17, "3 eV": 7.8, "5 eV": 7.0}, "plasmonic_quality_−ε1/ε2_at_633_nm": 0.2, "colour_CIELAB": {"L*": 80, "a*": -2, "b*": 2, "C*": 3}, "sunlight_absorbed_by_an_opaque_piece_percent": 43, "daylight_through_a_10_nm_film_percent": 28, "width_of_hyperbolic_range_eV": 0.0, "absorption_of_a_small_sphere_in_water_um2_per_um3": {"400 to 700 nm": 23, "700 to 1350 nm": 7.0}, "mean_interband_ε2_from_800_to_2500_nm": 21}, "structure": {"cell": {"a": 5.148, "c": 7.361}, "sites": [["Y", "1a", 0, 0, 0], ["Sc", "1b", 0, 0, 0.5], ["Sc", "1c", 0.5, 0.5, 0], ["Sc", "1d", 0.5, 0.5, 0.5], ["Mg", "4i", 0, 0.5, 0.2609]], "relaxed_in": "r²SCAN", "starting_structure": "a calculated one from the Alexandria database"}, "ground_state": {"method": "r²SCAN", "program": "dft", "energy_above_hull_meV_per_atom": 12, "magnetic_order": "ferrimagnetic", "kind_of_order_is_decided_in_this_method": false}, "notes_on_the_results": {"notes": ["The mean ε₁ first rises through zero at 1.13 eV, but with an ε₂ of 17 that is too damped to count as a plasmon. The lowest zero that is sharp, or has little loss, is the plasmon at 11.76 eV.", "Up to 8 eV, the mean ε₂ of the transitions between bands has local peaks of 22 at 1.5 eV and 8.6 at 5.5 eV. It is already over 1 at 0.3 eV, the lowest energy that is looked at, so no onset is given. A clear window, in which it stays under 1 just above the plasmon, is looked for only where the plasmon lies under 5 eV.", "Between 0.5 and 5 eV, a small sphere of it in water absorbs with its most prominent peak at 3.68 eV, where its cross-section for each volume is 80 μm² per μm³ and ε is −2.0 + 4.3i for the polarisation that absorbs most. The sphere's plasmon needs ε₁ near −3.5 and a small ε₂.", "From 5.11 eV to 5.34 eV, ε₁ is negative for one polarisation and positive for another, and that is the widest of several such stretches. But to count as hyperbolic it has to be larger in size than ε₂ in both, and no such range is 0.05 eV wide. Within that stretch it comes nearest at 5.20 eV, where ε is −0.91 + 7.3i across c and 0.51 + 6.8i along c.", "The remaining notes are on the crystal's structure and ground state.", "The magnetic order is undecided, since the lowest states are too close to rank with confidence. DFT often gives a metal weak moments that the real one lacks, so this one's may not be real."]}, "run_times": {"this_property": ["r²SCAN single point with independent-particle optics (8 atoms, 490 k-points, 245-point k-mesh for the optics, 119 bands, k·p interpolation between the k-points, spin-polarised): 1.8 min on 4 vCPUs (AMD EPYC)."]}}